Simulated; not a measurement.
{"formula": "NaDyNiWO6", "space_group": "P2_1", "property": "surface energy and band edges", "of": {"face": "(0 1 0)", "terminations": ["O, with O at 0.57 Å and NaO at 1.45 Å beneath it as cut", "O, with O at 0.54 Å and Dy at 1.18 Å beneath it as cut"]}, "method": {"name": "r²SCAN+U (U = 2.4 eV on Ni and 3 eV on W) on a slab", "program": "our DFT code"}, "notes": ["The cut isn't flat, but goes round some atoms.", "The slab's two sides differ, so its energy and stress are their means, and any pair of numbers is in the order of the terminations.", "With a U, the d or f electrons at a face may have several states, and no other was sought.", "The slab is bare and stoichiometric. A learned potential (PET-OMat) chose its cut and starting positions, from which r²SCAN+U relaxed it, with its middle held.", "The values leave out spin–orbit coupling.", "The remaining notes are on the crystal's structure and ground state.", "Dy is calculated as trivalent, with its 4f electrons held in the core, so their moment and levels are left out. Its PAW file is pslibrary's, regenerated with an added f projector that was set by agreement with VASP.", "In our tests on oxides of divalent Mn or Ni, the gap in r²SCAN with a U was mostly too narrow, by up to 1.8 eV.", "With spin–orbit coupling a gap in r²SCAN+U is usually too narrow, so it needn't be nearer the real one than the gap without.", "The ground state's values with spin–orbit coupling are our DFT code's without it, plus the changes that VASP finds in r²SCAN+U, since our DFT code can't add it with our PAW files that hold 4f electrons in the core.", "r²SCAN+U can choose the wrong magnetic order, or give one to a crystal that really has none."], "caution": "Some of these results are doubtful; see the notes after them.", "structure": {"cell": {"a": 5.314, "b": 5.496, "c": 7.741, "beta": 90.12}, "sites": [["Na", "2a", 0.2459, 0, 0.0015], ["Dy", "2a", 0.2653, 0.1027, 0.5007], ["Ni", "2a", 0.25, 0.5434, 0.7502], ["W", "2a", 0.2395, 0.5385, 0.2342], ["O", "2a", 0.0544, 0.2189, 0.7792], ["O", "2a", 0.0746, 0.2384, 0.2166], ["O", "2a", 0.1454, 0.5049, 0.4953], ["O", "2a", 0.3293, 0.568, 0.0092], ["O", "2a", 0.4401, 0.8175, 0.3139], ["O", "2a", 0.466, 0.8428, 0.687]], "relaxed_in": "r²SCAN+U (U = 2.4 eV on Ni and 3 eV on W)", "starting_structure": "a calculated one from the Open Quantum Materials Database", "slab": {"atoms": 120, "thickness_A": 16.5, "surface_cell": {"a": 9.4, "b": 9.38, "gamma": 68.9}}}, "values": {"mean_surface_energy_J_per_m2": null, "ionisation_energy_eV": null, "electron_affinity_eV": null}, "ground_state": {"method": "r²SCAN+U", "program": "our DFT code", "energy_above_hull_meV_per_atom": 2, "magnetic_order_without_4f_moments": "antiferromagnetic"}, "notes_on_the_results": {"notes": ["The slab, or the cell that it's set against, may not have kept the crystal's state of spins and orbitals, since the slab has under a quarter of that cell's gap. So its figures are unreliable, and none is given as a value.", "The cut breaks 9.7 Dy–O (2.30 to 2.53 Å), 9.7 Na–O (2.31 to 2.81 Å) and 9.7 Ni–O (2.05 to 2.12 Å) bonds per nm², for the two new faces together.", "The remaining notes are on the crystal's structure and ground state.", "The ground state's band edges weren't searched for again with spin–orbit coupling, so its gap with that may be too wide."], "on_the_method": {"known_error": "None applies, since it gives no value."}}, "run_times": {"this_property": ["The learned potential PET-OMat, first guess at the structure, which DFT may not use (40 atoms): 12 s on 4 vCPUs (AMD EPYC).", "The learned potential PET-OMat, screening and relaxations of candidate slabs, 4 runs: from 2.4 min (at most 96 atoms, 1 face) to 14 min (at most 200 atoms, 9 faces) on 16 vCPUs (AMD EPYC), summing to 25 min.", "Our DFT code, r²SCAN+U relaxation in a fixed cell, 7 runs (spin-polarised, cell with vacuum): from 1.8 min (80 atoms, 4 k-points, 7 steps) to 15 min (120 atoms, 16 k-points, 5 steps) on 16 vCPUs, summing to 30 min.", "Our DFT code, r²SCAN+U single point, 15 runs (spin-polarised): from 28 s (40 atoms, 40 k-points) to 28 min (120 atoms, 36 k-points, cell with vacuum) on 16 vCPUs, summing to 87 min.", "Our DFT code, r²SCAN+U single point with band energies, 5 runs (spin-polarised): from 14 s (40 atoms, 12 k-points, bands at 1 k-point) to 37 min (120 atoms, 36 k-points, bands at 14 k-points, cell with vacuum) on 16 vCPUs, summing to 48 min.", "Our DFT code, HSE06 single point with band energies (40 atoms, 12 k-points, bands at 2 k-points, spin-polarised): 15 min on 16 vCPUs (AMD EPYC).", "Our DFT code, HSE06 single point, 2 runs (80 atoms, spin-polarised, cell with vacuum): 98 min (3 k-points) and 1.8 h (6 k-points) on 32 vCPUs (Intel Xeon).", "Our DFT code, HSE06 single point, unfinished (80 atoms, 9 k-points, spin-polarised, cell with vacuum): 13 h on 32 vCPUs (Intel Xeon).", "Together these used 566 vCPU-hours.", "These runs were for 3 cuts of its faces together."]}}